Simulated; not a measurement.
{"formula": "Sm2(C4O4)3·4H2O", "space_group": "P2_1/c", "property": "refractive index and optical absorption", "method": {"name": "r²SCAN+rVV10 by independent particles, moved to HSE06's gap, without excitons, local fields, phonons or spin–orbit coupling", "program": "our DFT code", "known_error": "We have no test with 4f electrons held in the core, and in our tests on 54 other crystals with direct gaps over 1.2 eV, it missed the refractive index measured below the gap by 3% on average."}, "notes": ["Local fields would lower the index and the absorption most for light polarised perpendicular to its layers. In our tests on four layered semiconductors, that index less the one within the layers was 0.2 to 0.6 too high, so a large birefringence may be half the real one, and a small one many times too small or of the wrong sign. The 4f electrons of Sm are held in the core, so every transition from or to them is missing, and the real crystal can absorb light below these onsets.", "Coordinates of k are in the reciprocal axes of the conventional cell.", "The remaining notes are on the crystal's structure and ground state.", "Sm is calculated as trivalent, with its 4f electrons held in the core, so their moment and levels are left out. Its PAW file is pslibrary's, regenerated with an added f projector that was set by agreement with VASP.", "Sm's empty 4f level may really lie below the conduction band, and narrow the gap.", "The gap in r²SCAN+rVV10 is usually too narrow, unless a real 4f level lies inside it."], "values": {"refractive_index_at_long_wavelengths": 1.86, "electronic_permittivity": 3.45, "refractive_index_at_589_nm": 1.92, "refractive_index_at_589_nm_by_polarisation": {"at 31° from c": 1.76, "along b": 1.94, "at 18° from a": 2.05}, "birefringence_at_long_wavelengths": 0.258, "birefringence_at_589_nm": 0.295, "abbe_number": 18, "onset_of_direct_absorption_at_1_per_μm_eV": 4.17, "onset_above_band_gap_eV": 0.15, "onset_of_direct_absorption_at_10_per_μm_eV": 4.43, "direct_absorption_at_589_nm_per_μm": 0, "efficiency_of_an_ideal_solar_cell_0.5_μm_thick_by_direct_absorption_percent": 0.0}, "structure": {"cell": {"a": 6.959, "b": 16.458, "c": 6.883, "beta": 102.66}, "sites": [["Sm", "4e", 0.2413, 0.0804, 0.487], ["H", "4e", 0.0787, 0.0854, 0.0421], ["H", "4e", 0.0956, 0.613, 0.3563], ["H", "4e", 0.2761, 0.2161, 0.1843], ["H", "4e", 0.4862, 0.1768, 0.2239], ["C", "4e", 0.0644, 0.7037, 0.9177], ["C", "4e", 0.1706, 0.6287, 0.918], ["C", "4e", 0.2282, 0.749, 0.865], ["C", "4e", 0.3325, 0.6711, 0.8575], ["C", "4e", 0.3756, 0.0344, 0.9399], ["C", "4e", 0.4768, 0.009, 0.1396], ["O", "4e", 0.0236, 0.0786, 0.1603], ["O", "4e", 0.0989, 0.215, 0.5364], ["O", "4e", 0.1199, 0.5592, 0.9686], ["O", "4e", 0.2284, 0.0737, 0.8517], ["O", "4e", 0.2755, 0.6791, 0.3456], ["O", "4e", 0.3599, 0.1753, 0.2643], ["O", "4e", 0.4664, 0.015, 0.3187], ["O", "4e", 0.4954, 0.6546, 0.8218]], "relaxed_in": "r²SCAN+rVV10", "starting_structure": "a measured one from the Crystallography Open Database"}, "ground_state": {"method": "r²SCAN+rVV10", "program": "our DFT code", "energy_above_hull_meV_per_atom": 237, "magnetic_order_without_4f_moments": "none"}, "notes_on_the_results": {"notes": ["Every transition is moved up by 0.95 eV, which makes the least direct gap 4.09 eV, as in HSE06. The band gap in HSE06 is 4.02 eV, and without phonons nothing is absorbed between the two.", "The transition across r²SCAN+rVV10's least direct gap, at a point near k = (0.06, 0, 0.44), is weak: its Kane energy 2|p|²/m is 0.05 eV, as a mean over polarisations. Several states lie at each end, and the Kane energy is summed over those at one end. The first transition at that point whose mean Kane energy is 1 eV or more lies 0.42 eV higher.", "Some polarisation reaches 1 per μm at 4.10 eV, and at 4.32 eV all of them do, a spread of 0.21 eV. The first polarisation lies at 22° from a and the last at 28° from a, 50° apart.", "Up to 11 eV, the mean ε₂, smoothed by 0.1 eV, has peaks of 8.7 at 5.1 eV, 3.0 at 8.3 eV and 1.8 at 10.7 eV.", "The onsets share the error of HSE06's gap. In our tests on crystals other than halides to which it gave 4 to 6 eV, HSE06 missed 14 measured band gaps by 0.4 eV on average, nearly always too narrow, and 28 edges of absorption by as much, either way."]}, "run_times": {"this_property": ["Our DFT code, HSE06 single point with band energies (76 atoms, 10 k-points, bands at 9 k-points): 12 min on 32 vCPUs (Intel Xeon).", "Our DFT code, r²SCAN+rVV10 single point with independent-particle optics (76 atoms, 20 k-points, 379 bands, k·p interpolation between the k-points): 41 s on 16 vCPUs (AMD EPYC).", "Our DFT code, r²SCAN+rVV10 single point with independent-particle optics (76 atoms, 20 k-points, 1 k-point for the optics, 127 empty bands): 92 s on 16 vCPUs (Intel Xeon).", "Together these used 6.8 vCPU-hours."]}}